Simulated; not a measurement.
{"formula": "MnIrZn2", "space_group": "I4/mmm", "property": "orbital make-up of the electronic states", "method": {"name": "r²SCAN, with Löwdin's projections of the states", "program": "our DFT code", "known_error": "In our tests on 61 crystals, our DFT code and VASP agreed within 0.05 eV on a centre and 1 point on a share nine times in ten, but another choice of orbitals often changes a share by 10 to 60% of itself, and typically moves a centre by 0.1 eV, or by 0.3 for an early metal's d and 0.7 for a metal's p."}, "notes": ["Our DFT code projects the states on free atoms' orbitals, made orthogonal by Löwdin's method, and our own script averages over energy, so counts and shares are approximate.", "A shell's centre is the mean energy of the middle 80% of its filled states, over all its element's atoms, and its marks are the means around their 10% and 90% points. Its count includes its share of the bonds, so a formally empty shell has one too.", "In our tests against measurement (in arXiv:1505.05245 and arXiv:2007.11150), r²SCAN put the d states of Zn and Cd 1.6 to 3.2 eV too high.", "Energies are from the Fermi level, and states are counted down to −12 eV, or −17 for Zn 3d. A shell may have gaps between its marks, so its centre is a mean and needn't be a level. Weight in a distant band can pull a mark far out, and the centre too.", "Densities of states are of both spins, and are converged to about 5%, except beside narrow peaks and in dips. Those at the Fermi level are averaged over about 0.1 eV, so beside a steep edge they take in its tail.", "These states are calculated without spin–orbit coupling, which would split Ir 5d.", "The remaining notes are on the crystal's structure and ground state.", "r²SCAN can give a metal moments that are too large, or that the real one lacks, and can choose the wrong order."], "caution": "Some of these results are doubtful; see the notes after them.", "values": {"filled_shells": {"Mn 3d": {"electrons_per_atom": 5.6, "centre_eV": -3.33, "lower_mark_eV": -5.2, "upper_mark_eV": -1.5}, "Ir 5d": {"electrons_per_atom": 8.5, "centre_eV": -2.76, "lower_mark_eV": -5.4, "upper_mark_eV": -1.1}, "Zn 3d": {"electrons_per_atom": 10.0, "centre_eV": -7.58, "lower_mark_eV": -8.1, "upper_mark_eV": -6.9}}, "states_at_the_fermi_level_per_eV_per_atom": 0.33, "mean_states_per_eV_per_atom_in_ranges_from_the_fermi_level": {"−1.5 to 0 eV": 0.43, "−0.3 to 0 eV": 0.34, "0 to 0.3 eV": 0.37, "0 to 1.5 eV": 0.51}, "shares_at_the_fermi_level_percent": {"Ir 5d": 32, "Mn 3d": 20, "Zn 3d": 1, "the rest": 46}, "states_at_the_fermi_level_per_eV_per_atom_of_its_element": {"Mn 3d": 0.26, "Ir 5d": 0.43, "Zn 3d": 0.009}}, "structure": {"cell": {"a": 3.819, "c": 7.567}, "sites": [["Mn", "2a", 0, 0, 0], ["Ir", "2b", 0, 0, 0.5], ["Zn", "4d", 0, 0.5, 0.25]], "relaxed_in": "r²SCAN", "starting_structure": "a calculated one from the Alexandria database"}, "ground_state": {"method": "r²SCAN", "program": "our DFT code", "energy_above_hull_meV_per_atom": 0, "magnetic_order": "ferromagnetic"}, "notes_on_the_results": {"notes": ["Within 1.5 eV of the Fermi level the density of states, per eV and atom and averaged over about 0.1 eV, is highest (1.24) at +1.40 eV. Within 1.5 eV of the Fermi level it is lowest (0.24) at +0.90 eV.", "The rest of the states lies in shells that aren't named, such as most elements' outer s, or in no orbital, as between the atoms. At the Fermi level it is so large that the named shells are a poor description. Most metals' empty p shells aren't projected on, so their neighbours' counts and shares take in part of that weight."]}, "run_times": {"this_property": ["Our DFT code, r²SCAN single point with density of states (4 atoms, 10×10×10 k-mesh, 19×19×19 k-mesh for the density of states, spin-polarised): 20 s on 16 vCPUs (AMD EPYC)."]}}